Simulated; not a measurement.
{"formula": "Cs2OsCl6", "space_group": "I4/mmm", "property": "orbital make-up of the electronic states", "method": {"name": "r²SCAN+rVV10, with Löwdin's projections of the states", "program": "our DFT code", "known_error": "In our tests on 61 crystals, our DFT code and VASP agreed within 0.05 eV on a centre and 1 point on a share nine times in ten, but another choice of orbitals often changes a share by 10 to 60% of itself, and typically moves a centre by 0.1 eV, or by 0.3 for an early metal's d and 0.7 for a metal's p."}, "notes": ["Our DFT code projects the states on free atoms' orbitals, made orthogonal by Löwdin's method, and our own script averages over energy, so counts and shares are approximate.", "A shell's centre is the mean energy of the middle 80% of its filled states, over all its element's atoms, and its marks are the means around their 10% and 90% points. Its count includes its share of the bonds, so a formally empty shell has one too.", "Energies are from the valence-band top, and states are counted down to −12 eV, or −17 for Cs 5p and Cl 3p. A shell may have gaps between its marks, so its centre is a mean and needn't be a level. Weight in a distant band can pull a mark far out, and the centre too.", "The shares of the highest filled and the lowest empty state are means over any states that are degenerate with them. Those within 0.3 eV can differ, since a flatter band nearby can outweigh that state.", "The rest of the states lies in shells that aren't named, such as most elements' outer s, or in no orbital, as between the atoms. Most metals' empty p shells aren't projected on, so their neighbours' counts and shares take in part of that weight.", "The empty d shell of Cs isn't projected on, so the other atoms' shares take in part of that weight.", "These states are calculated without spin–orbit coupling, which would split Cs 5p and Os 5d.", "The remaining notes are on the crystal's structure and ground state.", "Without a U, the gap in r²SCAN+rVV10 of a compound with moments on an open d shell can be several times too narrow.", "The magnetic orders were compared without spin–orbit coupling, which is strong on Os, and can change which is lowest.", "r²SCAN+rVV10 can choose the wrong magnetic order, or give one to a crystal that really has none."], "caution": "The crystal's structure or ground state is in some doubt; see the notes after the results.", "values": {"filled_shells": {"Cs 5p": {"electrons_per_atom": 6.0, "centre_eV": -7.44, "lower_mark_eV": -7.6, "upper_mark_eV": -6.8}, "Os 5d": {"electrons_per_atom": 6.0, "centre_eV": -3.56, "lower_mark_eV": -5.5, "upper_mark_eV": -0.3}, "Cl 3p": {"electrons_per_atom": 5.5, "centre_eV": -3.25, "lower_mark_eV": -5.4, "upper_mark_eV": -1.9}}, "shares_within_0.3_eV_of_the_valence_band_top_percent": {"Os 5d": 65, "Cl 3p": 33, "the rest": 3}, "shares_within_0.3_eV_of_the_conduction_band_bottom_percent": {"Os 5d": 70, "Cl 3p": 27, "the rest": 3}, "shares_of_the_highest_filled_state_percent": {"Os 5d": 64, "Cl 3p": 34, "the rest": 2}, "shares_of_the_lowest_empty_state_percent": {"Os 5d": 71, "Cl 3p": 25, "the rest": 4}}, "structure": {"cell": {"a": 7.111, "c": 10.281}, "sites": [["Cs", "4d", 0, 0.5, 0.25], ["Os", "2a", 0, 0, 0], ["Cl", "4e", 0, 0, 0.2296], ["Cl", "8h", 0.2326, 0.2326, 0]], "relaxed_in": "r²SCAN+rVV10", "starting_structure": "a calculated one from the Open Quantum Materials Database"}, "ground_state": {"method": "r²SCAN+rVV10", "program": "our DFT code", "energy_above_hull_meV_per_atom": 0, "magnetic_order": "antiferromagnetic"}, "notes_on_the_results": {"notes": ["The highest energy at which Cs 5p holds most of the states is −7.27 eV, and the next band begins 1.00 eV above that.", "The remaining notes are on the crystal's structure and ground state.", "By the formula's charges, its Os has four 5d electrons, and in an octahedron spin–orbit coupling usually leaves such an ion with no moment (J = 0). So the real crystal may well have no moments on Os, and no order of them. In our tests K₂OsBr₆ and Ba₂YIrO₆ kept their moments even with the coupling, though both are really non-magnetic (Warzanowski et al., doi:10.1103/PhysRevB.108.125120, 2023; and Hammerath et al., arXiv:1707.06027, 2017)."]}, "run_times": {"this_property": ["Our DFT code, r²SCAN+rVV10 single point with density of states (36 atoms, 45 k-points, 200-point k-mesh for the density of states, spin-polarised): 26 min on 16 vCPUs (Intel Xeon)."]}}